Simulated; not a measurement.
{"material": "amorphous Al₅₈B₂₃Si₁₉ oxide", "family": "silicate glasses and oxynitrides", "design": {"base": "Al", "second": "B", "second_percent": 23, "third": "Si", "third_percent": 19, "fourth": null, "fourth_percent": 0, "nitrogen": 0}, "nominal_atomic_percent": {"Al": 22.35, "B": 8.86, "O": 61.46, "Si": 7.32}, "method": "One cell of this glass, which learned potentials quenched from the melt and DFT then relaxed. One cell's values scatter about the glass's. Springs kept the hot anions from pairing. So fast a quench leaves more disorder than a real glass has, and the composition may really crystallise or unmix. VASP then calculated the cells in r²SCAN+rVV10 at one k-point, without spin. A cell counts as relaxed if no force is over 0.15 eV/Å. A learned potential proposes how the ions follow a strain or a field, and directions in which it slides are pinned. That can leave one cell's modulus a fifth too high. The moduli are Voigt's averages, an upper bound. Neighbours are counted within 1.32 times the cation's usual distance to its three nearest anions, and their means are over the cations. The mean bond length averages each kind of bond's median. The formation energy is from the elements' crystals and molecules, whose runs had their own cutoff and k-meshes, with no correction. The electrons' responses are plain r²SCAN's. The spectrum is of independent electrons on a finer mesh, with the empty bands raised by HSE06's shift. Tauc's line is fitted where α is 30,000 to 200,000 per cm, and no gap is given where it ends well below the cells' lowest transitions. The index is at 633 nm, from ε∞ in a finite field, with that spectrum's dispersion.", "check_against_measurements": {"summary": "Against measurements on dense films and bulk glasses of oxides and oxynitrides, this method's mean error, and its root-mean-square error in a change, were: density 1% low and 5% (45 cases); Young's modulus 18% low and 21% (29 cases); index 1% high and 3% (34 cases); dielectric constant κ 3% low and 37% (76 cases); Tauc gap 13% low and 23% (31 cases, and 1 with no value). Over amorphous materials of all sorts, they were 1% high and 2% for 50 bond lengths, and 1% high and 13% for 53 coordination numbers. No formation energy or thermal conductivity was compared.", "properties": {"density": {"bar": "met", "least_change_taken_as_resolved": "12%"}, "Young's modulus": {"bar": "missed, with an error in a change of 21% (23% among films), against a bar of 11% and 64% for predicting no change", "least_change_taken_as_resolved": "26%"}, "refractive index": {"bar": "missed, with an error in a change of 4.1% among films, against a bar of 3.5% and 19% for predicting no change", "least_change_taken_as_resolved": "7%"}, "dielectric constant κ": {"bar": "missed, with an error in a change of 37% (45% among films), against a bar of 15% and 90% for predicting no change", "least_change_taken_as_resolved": "45%"}, "Tauc gap": {"bar": "missed, with an error in a change of 23%, against a bar of 9% and 39% for predicting no change", "least_change_taken_as_resolved": "26%"}, "mean bond length": {"bar": "missed, with an error in a change of 2.7% among films, against a bar of 2% and 22% for predicting no change", "least_change_taken_as_resolved": "4%"}, "mean coordination number": {"bar": "missed, with an error in a change of 13% (15% among films), against a bar of 10% and 69% for predicting no change", "least_change_taken_as_resolved": "17%"}}}, "atoms_in_the_cell": {"Al": 23, "B": 9, "O": 62, "Si": 7}, "density_g_per_cm3": 2.847, "youngs_modulus_gpa": 106.851, "mean_coordination": 4.256, "mean_bond_length_angstrom": 1.721, "formation_energy_ev_per_atom": -2.997, "static_dielectric_constant": 6.957, "refractive_index": 1.616, "tauc_gap_ev": 6.311, "bulk_modulus_gpa": 70.876, "shear_modulus_gpa": 42.784, "electronic_dielectric_constant": 2.577, "hse06_gap_between_levels_at_gamma_ev": 6.228, "failures": [], "structure_from_the_learned_potential": {"cubic_cell_side_angstrom": 10.404, "positions_angstrom": {"Al": [[5.33, 4.237, 2.901], [4.295, 2.312, 7.379], [3.677, 5.459, 8.314], [2.756, 5.228, 3.065], [9.68, 4.128, 0.318], [2.239, 6.809, 0.108], [2.798, 0.448, 9.23], [4.386, 9.828, 3.301], [1.936, 1.378, 1.672], [4.132, 8.082, 7.954], [1.258, 8.413, 7.819], [3.325, 7.832, 5.135], [4.253, 4.906, 5.926], [1.504, 5.802, 5.823], [7.808, 5.848, 8.846], [2.16, 3.852, 0.548], [5.856, 0.281, 8.782], [1.665, 3.479, 8.33], [3.783, 2.133, 4.237], [1.025, 9.353, 1.095], [8.473, 2.041, 5.107], [4.531, 1.457, 1.058], [8.998, 9.921, 7.007]], "B": [[8.128, 0.927, 9.016], [9.912, 6.681, 9.085], [9.747, 8.721, 4.947], [4.622, 10.196, 6.064], [9.587, 6.375, 4.901], [6.171, 3.654, 8.089], [6.227, 3.454, 4.855], [4.773, 7.208, 2.369], [9.773, 2.01, 7.603]], "O": [[4.825, 0.518, 7.209], [1.186, 4.773, 3.926], [3.568, 0.814, 2.444], [0.848, 7.061, 9.133], [2.764, 1.978, 8.246], [9.249, 1.646, 8.861], [7.994, 1.503, 2.058], [4.453, 5.87, 2.469], [7.611, 0.006, 8.115], [0.033, 9.569, 7.858], [8.947, 7.103, 8.248], [8.68, 8.777, 5.758], [7.285, 4.349, 8.186], [9.225, 1.293, 6.54], [6.948, 4.713, 2.432], [8.315, 6.873, 1.842], [1.643, 0.35, 0.164], [0.186, 9.832, 4.901], [9.903, 8.694, 0.713], [2.748, 9.27, 8.352], [1.001, 0.058, 2.527], [7.641, 0.665, 4.479], [3.075, 2.404, 0.705], [2.223, 8.153, 1.145], [5.144, 7.775, 1.18], [9.612, 4.601, 2.127], [4.363, 6.501, 6.97], [4.625, 8.017, 3.489], [2.854, 4.43, 9.431], [1.037, 2.893, 2.068], [9.38, 5.646, 9.882], [10.186, 5.844, 5.977], [9.693, 2.829, 4.164], [8.152, 3.416, 0.222], [5.865, 10.397, 2.437], [0.707, 3.535, 9.969], [0.276, 2.941, 7.414], [4.487, 0.543, 9.938], [7.219, 1.048, 10.058], [4.894, 4.217, 7.694], [2.109, 1.377, 4.482], [6.404, 6.441, 9.645], [5.909, 2.318, 8.282], [8.581, 5.712, 4.254], [4.404, 8.848, 6.226], [10.097, 7.551, 4.313], [8.264, 9.342, 2.68], [4.588, 0.386, 4.848], [1.928, 7.556, 6.377], [2.359, 4.802, 7.057], [5.755, 2.687, 1.144], [2.659, 9.198, 4.135], [7.232, 3.142, 5.654], [3.921, 3.011, 5.803], [3.585, 3.652, 3.128], [3.082, 6.03, 4.748], [5.488, 8.796, 8.95], [7.373, 8.706, 0.259], [3.521, 6.927, 9.281], [2.106, 5.444, 1.336], [5.627, 4.745, 4.812], [5.689, 2.653, 3.848]], "Si": [[8.499, 8.415, 1.391], [1.484, 10.353, 4.109], [6.057, 7.879, 10.237], [7.383, 0.276, 2.967], [0.192, 3.689, 3.22], [7.286, 2.27, 0.844], [8.266, 5.522, 2.691]]}}, "structure_relaxed_by_dft": {"cubic_cell_side_angstrom": 10.36, "positions_angstrom": {"Al": [[5.29, 4.194, 2.839], [4.307, 2.317, 7.346], [3.722, 5.436, 8.297], [2.733, 5.206, 3.054], [9.66, 4.134, 0.337], [2.244, 6.79, 0.108], [2.797, 0.452, 9.186], [4.343, 9.784, 3.271], [1.902, 1.372, 1.647], [4.127, 8.05, 7.9], [1.27, 8.384, 7.779], [3.308, 7.8, 5.096], [4.239, 4.899, 5.895], [1.497, 5.759, 5.796], [7.799, 5.821, 8.818], [2.17, 3.842, 0.547], [5.849, 0.295, 8.74], [1.681, 3.473, 8.289], [3.748, 2.121, 4.212], [1.03, 9.302, 1.09], [8.408, 2.018, 5.111], [4.518, 1.432, 1.069], [8.951, 9.865, 6.986]], "B": [[8.125, 0.901, 9.025], [9.882, 6.692, 9.066], [9.678, 8.674, 4.92], [4.609, 10.16, 6.022], [9.525, 6.333, 4.909], [6.209, 3.626, 8.041], [6.173, 3.433, 4.821], [4.75, 7.179, 2.336], [9.749, 1.995, 7.592]], "O": [[4.826, 0.528, 7.164], [1.176, 4.741, 3.948], [3.518, 0.804, 2.433], [0.871, 7.059, 9.104], [2.773, 1.974, 8.208], [9.246, 1.622, 8.863], [7.952, 1.545, 2.082], [4.427, 5.838, 2.422], [7.599, 10.342, 8.12], [0.042, 9.532, 7.815], [8.911, 7.104, 8.226], [8.609, 8.719, 5.74], [7.325, 4.326, 8.12], [9.165, 1.282, 6.538], [6.917, 4.656, 2.413], [8.24, 6.842, 1.857], [1.622, 0.336, 0.144], [0.14, 9.801, 4.873], [9.88, 8.605, 0.725], [2.757, 9.245, 8.3], [0.967, 0.06, 2.507], [7.567, 0.645, 4.482], [3.056, 2.378, 0.69], [2.257, 8.129, 1.159], [5.131, 7.76, 1.157], [9.57, 4.593, 2.147], [4.377, 6.47, 6.937], [4.596, 7.985, 3.463], [2.884, 4.416, 9.404], [1.007, 2.875, 2.058], [9.355, 5.654, 9.87], [10.136, 5.802, 5.979], [9.619, 2.8, 4.161], [8.13, 3.429, 0.213], [5.813, 0.029, 2.387], [0.717, 3.544, 9.918], [0.286, 2.933, 7.385], [4.478, 0.535, 9.896], [7.201, 1.047, 10.055], [4.92, 4.187, 7.66], [2.072, 1.389, 4.475], [6.367, 6.388, 9.589], [5.932, 2.289, 8.253], [8.502, 5.683, 4.27], [4.391, 8.811, 6.181], [10.048, 7.502, 4.298], [8.215, 9.325, 2.656], [4.56, 0.392, 4.804], [1.923, 7.516, 6.348], [2.381, 4.78, 7.028], [5.707, 2.708, 1.129], [2.622, 9.165, 4.119], [7.158, 3.111, 5.648], [3.922, 3.004, 5.769], [3.544, 3.627, 3.091], [3.07, 6.006, 4.718], [5.481, 8.763, 8.886], [7.359, 8.66, 0.232], [3.529, 6.914, 9.245], [2.069, 5.433, 1.339], [5.586, 4.729, 4.754], [5.646, 2.626, 3.807]], "Si": [[8.459, 8.37, 1.387], [1.445, 10.323, 4.093], [6.036, 7.842, 10.167], [7.33, 0.297, 2.954], [0.178, 3.659, 3.232], [7.252, 2.3, 0.85], [8.213, 5.49, 2.701]]}}, "run_times": ["melt and quench on the learned potential PET-MAD-S 1.6 (with VASP's single points, to correct its pressure), 6 runs (96 to 104 atoms): 2,556 to 7,648 s each on 4 vCPUs (AMD EPYC, Intel Xeon).", "r²SCAN+rVV10 relaxation in VASP, 6 runs (96 to 104 atoms): 166 to 381 s each on 16 vCPUs (AMD EPYC, Intel Xeon).", "r²SCAN response to a field in VASP, 4 runs (101 to 104 atoms): 878 to 1,190 s each on 16 vCPUs (AMD EPYC).", "r²SCAN+rVV10 force constants in VASP, 4 runs (101 to 104 atoms): 358 to 610 s each on 16 vCPUs (AMD EPYC).", "r²SCAN+rVV10 elastic constants in VASP, 6 runs (96 to 104 atoms): 554 to 1,369 s each on 16 vCPUs (AMD EPYC, Intel Xeon).", "HSE06 levels in VASP, 4 runs (101 to 104 atoms): 95 to 158 s each on 16 vCPUs (AMD EPYC).", "r²SCAN optical spectrum in VASP, 4 runs (101 to 104 atoms): 267 to 649 s each on 16 vCPUs (AMD EPYC, Intel Xeon)."]}